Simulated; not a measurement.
{"formula": "Rb2MgGeCl6", "space_group": "Fm-3m", "property": "Bader charges", "method": {"name": "r²SCAN+rVV10, with Bader's analysis of the density", "program": "our DFT code", "known_error": "In our tests on over 100 crystals, our DFT code's and VASP's mean charges of an element differed by 0.01 e in the median, and by about 0.3 e at most, in perchlorates, where our DFT code's match a calculation with all the electrons."}, "notes": ["A Bader charge is not an oxidation state: in a salt it's usually smaller, and in an alloy it also counts how the atoms share the space.", "Our own script averages the atoms' charges, and gives any maximum of the density on a bond between two like atoms of a non-metal or metalloid to those atoms.", "The remaining notes are on the crystal's structure and ground state.", "The gap of a halide in r²SCAN+rVV10 is typically 25 to 35% too narrow, by our tests."], "structure": {"cell": {"a": 10.194}, "sites": [["Rb", "8c", 0.25, 0.25, 0.25], ["Mg", "4a", 0, 0, 0], ["Ge", "4b", 0.5, 0.5, 0.5], ["Cl", "24e", 0.2434, 0, 0]], "relaxed_in": "r²SCAN+rVV10", "starting_structure": "a calculated one from the Alexandria database"}, "values": {"mean_charges_e": {"Rb": 0.89, "Mg": 1.74, "Ge": 1.23, "Cl": -0.79}, "mean_basin_volumes_Å3": {"Rb": 28.5, "Mg": 5.4, "Ge": 15.2, "Cl": 31.2}}, "ground_state": {"method": "r²SCAN+rVV10", "program": "our DFT code", "energy_above_hull_meV_per_atom": 41, "magnetic_order": "none"}, "run_times": {"this_property": ["Our DFT code, r²SCAN+rVV10 single point with Bader charges (10 atoms, 5×5×5 k-mesh): 23 s on 4 vCPUs (Intel Xeon)."]}}